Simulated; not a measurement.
{"formula": "La2TiPd3As4", "space_group": "P-4m2", "property": "relaxed structure and formation energy", "method": {"name": "r²SCAN", "program": "dft", "known_error": "On compounds other than oxides and halides in our tests, it missed measured formation enthalpies by 0.06 eV per atom and volumes by 1.6% on average. Its competing phases and elements may have used any of our builds. Put on one zero, their energies agreed within 0.13 meV per atom in nine of ten, but about one magnetic run in fifty ended in another state."}, "notes": ["A learned potential took the relaxation's first steps, and DFT finished it. No distortion of lower symmetry was looked for, except any that an order of spins or orbitals brings, so the crystal may be unstable against one.", "The hull is built from a list of measured and predicted phases of these elements, in the same method. Most of those were relaxed by a learned potential and then loosely by DFT, which in a few left the potential's cell as it was.", "In our tests the cohesive energies of 22 transition metals missed by 0.4 eV per atom on average, and a compound carries its elements' errors in proportion.", "The states at the Fermi level are averaged over about 0.1 eV.", "A label such as Pd1 counts that element's sites, in the structure's order.", "Our list of phases has no other structure of this formula, so none was compared.", "r²SCAN can give a metal moments that are too large, or that the real one lacks, and can choose the wrong order."], "caution": "Some of these results are doubtful; see the notes after them.", "values": {"formation_energy_eV_per_atom": -1.027, "energy_above_hull_meV_per_atom": 111, "cohesive_energy_eV_per_atom": 4.66, "band_gap_eV": 0.0, "states_at_fermi_level_per_eV_per_atom": 0.43, "unenhanced_sommerfeld_coefficient_mJ_per_K2_per_mol_of_atoms": 1.02, "density_g_per_cm3": 7.82, "volume_Å3_per_atom": 20.07, "magnetic_order": "ferromagnetic", "kind_of_order_is_decided_in_this_method": false, "net_moment_μB_per_formula_unit": 1.24, "dimensions_of_bonding": 3, "is_polar": false, "nearest_neighbours_Å": {"Pd–As": 2.52, "Ti–As": 2.61, "La–As": 3.25}, "neighbours": {"La": "8 As (4 at 3.25 and 4 at 3.41 Å), 7 Pd (4 at 3.33, 2 at 3.53 and 1 at 3.62 Å) and 2 Ti at 3.53 Å [1 more As at 4.15 Å]", "Ti": "4 As at 2.61 Å, 4 Pd at 3.12 Å and 4 La at 3.53 Å [TiAs₄ tetrahedron, angles 106 to 116°]", "Pd1": "4 As at 2.61 Å, 4 Ti at 3.12 Å and 4 La at 3.53 Å [PdAs₄ tetrahedron, angles 106 to 116°]", "Pd2": "5 As (1 at 2.52 and 4 at 2.53 Å) and 4 La at 3.33 Å [distorted PdAs₅ square pyramid]", "As1 and As2": "4 Pd at 2.53 Å and 4 La at 3.25 Å", "As3": "3 Pd (1 at 2.52 and 2 at 2.61 Å), 2 Ti at 2.61 Å and 4 La at 3.41 Å"}, "shortest_distances_of_other_pairs_Å": {"Pd–Pd": 3.98}, "lowest_mixture_of_other_formulas": [{"formula": "LaPd2As2", "space_group": "P4/nmm", "share_of_atoms": 0.5, "formation_energy_eV_per_atom": -1.013, "structure_is_by_analogy": true}, {"formula": "LaPdAs", "space_group": "P6_3/mmc", "share_of_atoms": 0.3, "formation_energy_eV_per_atom": -1.398, "structure_is_from": "the Materials Project"}, {"formula": "TiAs", "space_group": "P6_3/mmc", "share_of_atoms": 0.2, "formation_energy_eV_per_atom": -1.06, "structure_is_from": "the Materials Project"}], "energy_above_that_mixture_meV_per_atom": 111}, "structure": {"cell": {"a": 4.416, "c": 10.293}, "sites": [["La", "2g", 0, 0.5, 0.2679], ["Ti", "1a", 0, 0, 0], ["Pd", "1b", 0.5, 0.5, 0], ["Pd", "2g", 0, 0.5, 0.6198], ["As", "1c", 0.5, 0.5, 0.5], ["As", "1d", 0, 0, 0.5], ["As", "2g", 0, 0.5, 0.865]], "relaxed_in": "r²SCAN", "before_relaxation": {"source": "a calculated one from the Alexandria database", "space_group": "P-4m2", "cell": {"a": 4.423, "c": 10.385}, "sites": [["La", "2g", 0, 0.5, 0.268], ["Ti", "1a", 0, 0, 0], ["Pd", "1b", 0.5, 0.5, 0], ["Pd", "2g", 0, 0.5, 0.6231], ["As", "1c", 0.5, 0.5, 0.5], ["As", "1d", 0, 0, 0.5], ["As", "2g", 0, 0.5, 0.8657]]}}, "notes_on_the_results": {"notes": ["Through its 8 As, La shares faces with 4 La and 5 Pd, edges with 4 La, 2 Ti and 2 Pd, and corners with 4 La, 4 Ti and 8 Pd. Through its 4 As, Ti shares edges with 4 La and 4 Pd, and corners with 8 La, 4 Ti (Ti–As–Ti 116°) and 4 Pd. Through its 4 As, Pd1 shares edges with 4 La and 4 Ti, and corners with 8 La and 8 Pd (Pd–As–Pd 116 to 122°). Through its 5 As, Pd2 shares faces with 5 La, edges with 4 Pd, and corners with 4 La, 2 Ti and 6 Pd (Pd–As–Pd 122°).", "The formation energy is relative to double hcp La, ω-Ti (lower in r²SCAN than its usual form), fcc Pd (ferromagnetic in r²SCAN, unlike the real metal; the moments lower that metal by about 10 meV per Pd atom) and black As (not its usual form).", "The magnetic order is undecided, since the lowest states are too close to rank with confidence."]}, "run_times": {"relaxation_and_ground_state": ["The learned potential PET-MAD, first guess at the structure, which DFT may not use (10 atoms): 12 s on 4 vCPUs (Intel Xeon).", "r²SCAN single point, 3 runs (10 atoms): from 16 s (256 k-points, light settings) to 26 s (256 k-points, spin-polarised, light settings) on 4 vCPUs (AMD EPYC), summing to 59 s.", "r²SCAN single point, 7 runs (spin-polarised): from 14 s (10 atoms, 432 k-points) to 55 s (40 atoms, 64 k-points, light settings) on 16 vCPUs, summing to 3.9 min.", "r²SCAN relaxation (10 atoms, 196 k-points, spin-polarised, 5 steps): 14 s on 16 vCPUs (AMD EPYC).", "r²SCAN single point, 2 runs (20 atoms, 128 k-points, spin-polarised, light settings): 82 to 98 s each on 16 vCPUs (AMD EPYC).", "r²SCAN single point with band energies (10 atoms, 512 k-points, bands at 115 k-points, spin-polarised): 27 s on 16 vCPUs (AMD EPYC).", "Together these used 2.1 vCPU-hours."]}}